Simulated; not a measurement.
{"formula": "Au3SnP7", "space_group": "P2_1/m", "property": "spin–orbit splittings at the band edges", "method": {"name": "r²SCAN with spin–orbit coupling", "program": "dft", "known_error": "In our tests on 11 semiconductors with no atom heavier than tellurium, r²SCAN's split-off energies were typically 5% under the measured ones (in Carrier and Wei, arXiv:cond-mat/0403409), while its gaps are usually too narrow, and its spin splittings have had only one test against measurement (Sakano et al., arXiv:1205.3005)."}, "notes": ["The bands, and so the gap, were made self-consistent with spin–orbit coupling, with no atom moved.", "The crystal has an inversion, which with time reversal keeps every level twofold, so no band's spins are split.", "Coordinates of k are in the reciprocal axes of the conventional cell."], "caution": "The crystal's structure or ground state is in some doubt; see the notes after the results.", "structure": {"cell": {"a": 6.331, "b": 11.06, "c": 6.449, "beta": 108.72}, "sites": [["Au", "2e", 0.0715, 0.25, 0.3157], ["Au", "4f", 0.3146, 0.6, 0.6881], ["Sn", "2e", 0.69, 0.25, 0.9585], ["P", "2e", 0.2635, 0.25, 0.7146], ["P", "4f", 0.1653, 0.0788, 0.8337], ["P", "4f", 0.2004, 0.5882, 0.2908], ["P", "4f", 0.2812, 0.0917, 0.195]], "relaxed_in": "r²SCAN", "starting_structure": "a calculated one from the Materials Project"}, "values": {"r²SCAN_gap_without_the_coupling_eV": 0.12, "r²SCAN_gap_with_the_coupling_eV": 0.14, "valence_top_at": "near k = (0.51, 0, −0.36)", "conduction_bottom_at": "near k = (0.11, 0.01, 0.46)", "valence_spin_splitting_meV": 0, "valence_spin_splitting_coefficient_α_eV_Å": 0, "conduction_spin_splitting_meV": 0, "conduction_spin_splitting_coefficient_α_eV_Å": 0}, "ground_state": {"method": "r²SCAN", "program": "dft", "energy_above_hull_meV_per_atom": 0, "magnetic_order": "none"}, "notes_on_the_results": {"notes": ["Without the coupling, neither edge is a threefold level that lies clear of the other bands, so no split-off energy is given.", "The remaining notes are on the crystal's structure and ground state.", "In r²SCAN, a gap as narrow as this crystal's is often half the real one, or less."]}, "run_times": {"this_property": ["r²SCAN+SOC single point with band energies (22 atoms, 40 k-points, with a search for the band edges over many further k-points): 61 s on 16 vCPUs (AMD EPYC)."]}}